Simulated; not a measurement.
{"formula": "CaInTe2", "space_group": "P4/mmm", "property": "plasma frequency and Fermi velocity", "method": {"name": "r²SCAN+rVV10", "program": "The DFT code and BoltzTraP2 26.3.1", "known_error": "In our tests on 28 metals, its plasma frequencies missed the measured ones by 13% in the median and were mostly too high, most of all in the magnets Fe and FeSn, at 1.7 and 2.6 times the measured."}, "notes": ["BoltzTraP2 interpolated the bands from 168 irreducible k-points. The sums over the Fermi surface are at 300 K, without spin–orbit coupling. The plasma frequency is Drude's, unscreened. All electrons are taken to have one mean free path λ, which isn't calculated. Correlations that make electrons heavier are left out."], "structure": {"cell": {"a": 4.416, "c": 6.378}, "sites": [["Ca", "1a", 0, 0, 0], ["In", "1d", 0.5, 0.5, 0.5], ["Te", "1b", 0, 0, 0.5], ["Te", "1c", 0.5, 0.5, 0]], "relaxed_in": "r²SCAN+rVV10", "starting_structure": "a calculated one from the Alexandria database"}, "values": {"plasma_frequency_eV": 4.28, "rms_fermi_velocity_1e5_m_per_s": 8.82, "resistivity_times_mean_free_path_1e-16_ohm_m2": 24.6, "lowest_plasma_frequency_eV": 3.49, "highest_plasma_frequency_eV": 4.62, "resistivity_times_mean_free_path_along_best_axis_1e-16_ohm_m2": 22.9, "resistivity_times_mean_free_path_along_worst_axis_1e-16_ohm_m2": 28.9}, "ground_state": {"method": "r²SCAN+rVV10", "program": "dft", "energy_above_hull_meV_per_atom": 58, "magnetic_order": "none"}, "notes_on_the_results": {"notes": ["The plasma frequency is 4.62 eV in the ab plane and 3.49 along c, with a root mean square of 4.28. On their own k-mesh, these sums have 0.28 states per eV and atom at the Fermi level.", "The resistivity times λ is 22.9 × 10⁻¹⁶ Ω m² in the ab plane and 28.9 along c, with a harmonic mean of 24.6.", "The remaining notes are on the crystal's structure and ground state.", "The crystal's relaxation began in space group P4mm with 4 atoms in the primitive cell, and ended within 0.03 Å of the higher symmetry of space group P4/mmm."]}, "run_times": {"this_property": ["r²SCAN+rVV10 single point with band energies, 2 runs (4 atoms, 384 k-points): 12 s (bands at 168 k-points) and 14 s (bands at 72 k-points) on 4 vCPUs (AMD EPYC).", "r²SCAN+rVV10 single point with band energies (4 atoms, 384 k-points, bands at 320 k-points): 8 s on 16 vCPUs (AMD EPYC).", "BoltzTraP2, band interpolation and Boltzmann transport, 2 runs (4 atoms, 1 band): 4 s (72 irreducible k-points) and 4 s (168 irreducible k-points) on 4 vCPUs (AMD EPYC).", "Together these used 4.4 vCPU-minutes."]}}